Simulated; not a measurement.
{"formula": "Fe(BC4N4)2·2H2O", "space_group": "I-42d", "property": "orbital make-up of the electronic states", "method": {"name": "r²SCAN+rVV10, with Löwdin's projections of the states", "program": "our DFT code", "known_error": "In our tests on 61 crystals, our DFT code and VASP agreed within 0.05 eV on a centre and 1 point on a share nine times in ten, but another choice of orbitals often changes a share by 10 to 60% of itself, and typically moves a centre by 0.1 eV, or by 0.3 for an early metal's d and 0.7 for a metal's p."}, "notes": ["Our DFT code projects the states on free atoms' orbitals, made orthogonal by Löwdin's method, and our own script averages over energy, so counts and shares are approximate.", "A shell's centre is the mean energy of the middle 80% of its filled states, over all its element's atoms, and its marks are the means around their 10% and 90% points. Its count includes its share of the bonds, so a formally empty shell has one too.", "Energies are from the valence-band top, and states are counted down to −12 eV. A shell may have gaps between its marks, so its centre is a mean and needn't be a level. Weight in a distant band can pull a mark far out, and the centre too.", "The shares of the highest filled and the lowest empty state are means over any states that are degenerate with them. Those within 0.3 eV can differ, since a flatter band nearby can outweigh that state.", "The rest of the states lies in shells that aren't named, such as most elements' outer s, or in no orbital, as between the atoms. Most metals' empty p shells aren't projected on, so their neighbours' counts and shares take in part of that weight.", "The remaining notes are on the crystal's structure and ground state.", "Without a U, the gap in r²SCAN+rVV10 of a compound with moments on an open d shell can be several times too narrow.", "r²SCAN+rVV10 can choose the wrong magnetic order, or give one to a crystal that really has none."], "caution": "Some of these results are doubtful; see the notes after them.", "values": {"filled_shells": {"Fe 3d": {"electrons_per_atom": 6.1, "centre_eV": -3.21, "lower_mark_eV": -6.9, "upper_mark_eV": -0.5}, "B 2p": {"electrons_per_atom": 2.3, "centre_eV": -8.76, "lower_mark_eV": -9.6, "upper_mark_eV": -5.7}, "C 2p": {"electrons_per_atom": 2.3, "centre_eV": -5.68, "lower_mark_eV": -9.3, "upper_mark_eV": -4.4}, "O 2p": {"electrons_per_atom": 5.1, "centre_eV": -6.24, "lower_mark_eV": -10.0, "upper_mark_eV": -3.4}, "N 2p": {"electrons_per_atom": 3.5, "centre_eV": -5.36, "lower_mark_eV": -7.7, "upper_mark_eV": -4.4}, "H 1s": {"electrons_per_atom": 0.4, "centre_eV": -9.5, "lower_mark_eV": -10.1, "upper_mark_eV": -7.1}}, "shares_within_0.3_eV_of_the_valence_band_top_percent": {"Fe 3d": 84, "C 2p": 13, "N 2p": 1, "the rest": 2}, "shares_within_0.3_eV_of_the_conduction_band_bottom_percent": {"Fe 3d": 80, "C 2p": 11, "N 2p": 4, "O 2p": 2, "the rest": 2}, "shares_of_the_highest_filled_state_percent": {"Fe 3d": 88, "C 2p": 10, "the rest": 1}, "shares_of_the_lowest_empty_state_percent": {"Fe 3d": 78, "C 2p": 11, "N 2p": 5, "O 2p": 2, "the rest": 3}, "other_spins_edge_below_the_valence_band_top_eV": 1.57, "other_spins_edge_above_the_conduction_band_bottom_eV": 1.15, "top_and_bottom_have_opposite_spins": false}, "structure": {"cell": {"a": 12.153, "c": 9.114}, "sites": [["Fe", "4a", 0, 0, 0], ["B", "8d", 0.2874, 0.25, 0.125], ["C", "16e", 0.1395, 0.1971, 0.5], ["C", "16e", 0.158, 0.7088, 0.3098], ["O", "8c", 0, 0, 0.2244], ["N", "16e", 0.0895, 0.1557, 0.4081], ["N", "16e", 0.0954, 0.6451, 0.2679], ["H", "16e", 0.0317, 0.0575, 0.2872]], "relaxed_in": "r²SCAN+rVV10", "starting_structure": "a calculated one from the Open Quantum Materials Database"}, "ground_state": {"method": "r²SCAN+rVV10", "program": "our DFT code", "energy_above_hull_meV_per_atom": 470, "magnetic_order": "ferromagnetic", "kind_of_order_is_decided_in_this_method": false}, "notes_on_the_results": {"notes": ["What a shell has below the lowest energy that is counted, as in the 2s bands of N, O and F, is left out, so its count can be short. That limit may run through a band here, so the marks and centres of O 2p and H 1s may depend on it.", "The remaining notes are on the crystal's structure and ground state.", "The magnetic order is undecided, since the lowest states are too close to rank with confidence."]}, "run_times": {"this_property": ["Our DFT code, r²SCAN+rVV10 single point with density of states (50 atoms, 4×4×4 k-mesh, 8×8×8 k-mesh for the density of states, spin-polarised): 5.0 min on 16 vCPUs (AMD EPYC)."]}}